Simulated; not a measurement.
{"formula": "KScO2", "space_group": "R-3m", "property": "dielectric response", "method": {"name": "r²SCAN perturbation theory, at 0 K", "program": "dft", "known_error": "In our tests against measurements, in r²SCAN, electronic permittivities under 5, in transition metals' compounds, were typically 10% off (4 crystals), and static ones under 20 were 4% off (85, mostly measured at room temperature)."}, "notes": ["The indices and the reflectance, at normal incidence, hold well below the gap and above the vibrations, and the polarisability is by Clausius and Mossotti's relation. A single permittivity is a mean over directions, and the single index and the reflectance follow from the mean electronic permittivity. The principal indices are listed lowest first, and the birefringence is their spread.", "Tensors have x along a and y in the plane of a and b, and a Born tensor is that of the atom at its site's listed position, with a row for each direction of the field.", "The listed frequencies are harmonic, at Γ and transverse, with each degenerate set given once. Stability away from Γ wasn't calculated.", "The remaining notes are on the crystal's structure and ground state.", "The gap in r²SCAN is typically 20 to 30% too narrow, by our tests."], "structure": {"cell": {"a": 3.213, "c": 18.314}, "sites": [["K", "3a", 0, 0, 0], ["Sc", "3b", 0, 0, 0.5], ["O", "6c", 0, 0, 0.226]], "relaxed_in": "r²SCAN", "starting_structure": "a calculated one from the Materials Project"}, "values": {"static_permittivity": 15.5, "electronic_permittivity": 3.6, "ionic_permittivity": 11.9, "refractive_index": 1.9, "principal_refractive_indices": [1.785, 1.953, 1.953], "birefringence": 0.168, "reflectance_below_the_gap": 0.096, "electronic_polarisability_Å3_per_formula_unit": 6.05, "static_permittivity_tensor": [[19.0, 0, 0], [0, 19.0, 0], [0, 0, 8.36]], "electronic_permittivity_tensor": [[3.81, 0, 0], [0, 3.81, 0], [0, 0, 3.18]], "born_charges_e": [{"site": "K", "mean": 1.24, "tensor": [[1.03, 0, 0], [0, 1.03, 0], [0, 0, 1.65]]}, {"site": "Sc", "mean": 3.53, "tensor": [[4.2, 0, 0], [0, 4.2, 0], [0, 0, 2.19]]}, {"site": "O", "mean": -2.38, "tensor": [[-2.61, 0, 0], [0, -2.61, 0], [0, 0, -1.92]]}], "infrared_active_frequencies_cm-1": [128, 237, 275, 481], "permittivity_that_each_adds": [0.03, 1.18, 10.1, 0.54], "other_optical_frequencies_cm-1": [374, 534], "highest_polar_longitudinal_frequency_cm-1": 615}, "ground_state": {"method": "r²SCAN", "program": "dft", "energy_above_hull_meV_per_atom": 0, "magnetic_order": "none"}, "notes_on_the_results": {"notes": ["Of the 11.9 that the ions add to the mean permittivity, 10.1 comes from the vibration at 275 cm⁻¹ (kinetic energy 66% O and 32% Sc) and 1.18 from that at 237 cm⁻¹ (63% K and 28% O). The polar vibrations' mean frequency, weighted by what each adds and taken over inverse squares, is 275 cm⁻¹.", "The lowest optical vibration's kinetic energy is 65% K and 29% Sc, and the highest one's 100% O.", "The structure's symmetry forbids piezoelectricity."]}, "run_times": {"this_property": ["r²SCAN DFPT Γ-point phonons, permittivity and Born charges with their ground state (4 atoms, 196 k-points, further k-points of its own for the field's response): 13 s on 4 vCPUs (AMD EPYC)."]}}